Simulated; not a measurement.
{"formula": "AuAsS", "space_group": "Pca2_1", "property": "point defect", "of": {"defect": "Se on S's site"}, "method": {"name": "r²SCAN+rVV10 supercell at one k-point, searched from several starting structures in PBEsol, corrected for its size, and set against HSE06's band edges", "program": "VASP 6.6.1, with our DFT code for the band edges and the permittivity, and pydefect 0.10.1 for the correction", "known_error": "This sort of defect wasn't checked systematically, but donors' levels deeper than 0.1 eV were 0.4 eV from measured ones on average, and anion vacancies' 0.6 eV; formation energies were 0.5 eV off for Schottky and Frenkel pairs, nearly all in halides, and a like calculation of neutral oxygen vacancies was 0.8 eV off."}, "notes": ["Charges from +2 to −2 were calculated, in a supercell of 48 atoms whose images lie 11.3 Å apart. There, at one mean-value k-point, away from Γ, VASP relaxed 16 defect structures with PBEsol, and then, with r²SCAN+rVV10, the best at each charge that the defect held. A relaxation stops, often at its first step in the second functional, once it is predicted to gain under 4 meV more in the first or 8 meV in the second, and that gain is counted. One that runs out of steps may have up to 50 meV left. The size correction (after Kumagai and Oba) uses a static permittivity of 9 to 21 by axis.", "An electron that might trap itself beside it wasn't sought. Only the nearest neighbours are listed, so longer bonds may be left out."], "caution": "The crystal's structure or ground state is in some doubt; see the notes after the results.", "values": {"host_band_gap_eV": 0.84, "stable_charges": [0], "transition_levels": [], "formation_energy_with_fermi_level_at_valence_band_top_eV": {"0": -0.01, "-2": 2.44}, "formation_energy_with_fermi_level_in_mid_gap_eV": -0.01, "growth_for_these_energies": {"favours_the_defect": "most", "chemical_potentials_from_elements_at_0_K_eV": {"Se": -0.23, "S": -0.24}, "in_equilibrium_with": ["the phases into which the crystal would decompose, in its place", "elemental Au", "solid As₄S₄ from the Materials Project", "solid AuAsSe from our own calculations"]}}, "structure": {"cell": {"a": 7.948, "b": 5.825, "c": 5.666}, "sites": [["Au", "4a", 0.0016, 0.2494, 0], ["As", "4a", 0.0988, 0.1393, 0.4011], ["S", "4a", 0.0871, 0.6406, 0.1033]], "relaxed_in": "r²SCAN+rVV10", "starting_structure": "a calculated one from the Alexandria database"}, "ground_state": {"method": "r²SCAN+rVV10", "program": "our DFT code", "energy_above_hull_meV_per_atom": 5, "magnetic_order": "none"}, "notes_on_the_results": {"notes": ["Aligned by the mean electrostatic potential, HSE06's valence-band top lies 0.20 eV below r²SCAN+rVV10's, and its conduction-band bottom 0.14 eV above r²SCAN+rVV10's, whose gap is 0.51 eV with the supercell's settings. These values leave out spin–orbit coupling, which hardly changes the ground state's gap. Unless it is said below, a deep level stays put while those edges move, so its depth changes by that edge's shift.", "The defect is neutral at every Fermi level, with no level in the gap. No negative state was found to be stable in the gap (though the crossing (0/−2) lies only 0.38 eV inside the conduction band).", "At a charge of 0, it has 1 As at 2.39 Å and 2 Au at 2.54 to 2.57 Å, where S had 1 As at 2.27 Å and 2 Au at 2.44 Å.", "At a charge of −2 it or the atoms near it can rearrange, but the best such structure that was found misses being stable by 0.75 eV where it comes nearest: it has 1 As at 2.36 Å and 1 Au at 2.51 Å, where S had 1 As at 2.27 Å and 2 Au at 2.44 Å (of which 1 Au is now 3.32 Å away), and lies 0.5 Å off the site, and 2 Au atoms have moved 0.7 Å off their sites.", "These energies put the crystal 5 meV per atom above its competing phases of other formulas, which is within the functional's error, so it is taken as level with them, which narrows the chemical potentials' range or fixes them.", "The remaining notes are on the crystal's structure and ground state.", "At its size, the gap in r²SCAN+rVV10 is typically 20 to 40% too narrow, by our tests, and can be under half the real one."]}, "run_times": {"this_property": ["Our DFT code, r²SCAN single point, 2 runs (12 atoms): 13 s (36 k-points) and 23 s (150 k-points) on 4 vCPUs (AMD EPYC).", "Our DFT code, r²SCAN single point with band energies (12 atoms, 96 k-points, bands at 116 k-points): 12 s on 16 vCPUs (AMD EPYC).", "Our DFT code, r²SCAN single point with band energies, 6 runs (12 atoms): from 18 s (96 k-points, bands at 10 k-points) to 25 s (96 k-points, bands at 22 k-points) on 4 vCPUs (AMD EPYC), summing to 2.0 min.", "Our DFT code, HSE06 single point with band energies (12 atoms, 64 k-points, bands at 4 k-points): 2.4 min on 16 vCPUs (AMD EPYC).", "Our DFT code, r²SCAN DFPT Γ-point phonons, permittivity and Born charges with their ground state (12 atoms, 96 k-points, further k-points of its own for the field's response): 2.0 min on 16 vCPUs (AMD EPYC).", "pydefect, finite-size charge corrections, 14 runs: 2 s each on 4 vCPUs (AMD EPYC), summing to 28 s.", "Its runs, timed or not, include those on the perfect crystal, and any on an element, but not those behind its hull of competing phases."]}}